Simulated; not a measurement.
{"formula": "Ca2MnPt4Si3", "space_group": "P-4m2", "property": "orbital make-up of the electronic states", "method": {"name": "r²SCAN, with Löwdin's projections of the states", "program": "our DFT code", "known_error": "In our tests on 61 crystals, our DFT code and VASP agreed within 0.05 eV on a centre and 1 point on a share nine times in ten, but another choice of orbitals often changes a share by 10 to 60% of itself, and typically moves a centre by 0.1 eV, or by 0.3 for an early metal's d and 0.7 for a metal's p."}, "notes": ["Our DFT code projects the states on free atoms' orbitals, made orthogonal by Löwdin's method, and our own script averages over energy, so counts and shares are approximate.", "A shell's centre is the mean energy of the middle 80% of its filled states, over all its element's atoms, and its marks are the means around their 10% and 90% points. Its count includes its share of the bonds, so a formally empty shell has one too.", "Energies are from the Fermi level, and states are counted down to −12 eV, or −17 for Si 3p. A shell may have gaps between its marks, so its centre is a mean and needn't be a level. Weight in a distant band can pull a mark far out, and the centre too.", "Densities of states are of both spins, and are converged to about 5%, except beside narrow peaks and in dips. Those at the Fermi level are averaged over about 0.1 eV, so beside a steep edge they take in its tail.", "The rest of the states lies in shells that aren't named, such as most elements' outer s, or in no orbital, as between the atoms. Most metals' empty p shells aren't projected on, so their neighbours' counts and shares take in part of that weight.", "The empty d shell of Ca is projected on for the shares, and not for the counts.", "The d shell of Ca is wide enough to take in part of the neighbours' states, so its weight at the Fermi level can be too high.", "These states are calculated without spin–orbit coupling, which would split Pt 5d.", "The remaining notes are on the crystal's structure and ground state.", "r²SCAN can give a metal moments that are too large, or that the real one lacks, and can choose the wrong order."], "structure": {"cell": {"a": 4.209, "c": 10.006}, "sites": [["Ca", "2g", 0, 0.5, 0.2509], ["Mn", "1a", 0, 0, 0], ["Pt", "1c", 0.5, 0.5, 0.5], ["Pt", "1d", 0, 0, 0.5], ["Pt", "2g", 0, 0.5, 0.8633], ["Si", "1b", 0.5, 0.5, 0], ["Si", "2g", 0, 0.5, 0.628]], "relaxed_in": "r²SCAN", "starting_structure": "a calculated one from the Alexandria database"}, "values": {"filled_shells": {"Mn 3d": {"electrons_per_atom": 5.5, "centre_eV": -3.33, "lower_mark_eV": -5.2, "upper_mark_eV": -1.6}, "Pt 5d": {"electrons_per_atom": 9.1, "centre_eV": -4.26, "lower_mark_eV": -6.1, "upper_mark_eV": -2.2}, "Si 3p": {"electrons_per_atom": 3.1, "centre_eV": -4.03, "lower_mark_eV": -6.6, "upper_mark_eV": -0.6}}, "states_at_the_fermi_level_per_eV_per_atom": 0.4, "mean_states_per_eV_per_atom_in_ranges_from_the_fermi_level": {"−1.5 to 0 eV": 0.4, "−0.3 to 0 eV": 0.42, "0 to 0.3 eV": 0.49, "0 to 1.5 eV": 0.47}, "shares_at_the_fermi_level_percent": {"Si 3p": 34, "Pt 5d": 27, "Ca 3d": 16, "Mn 3d": 5, "the rest": 18}, "states_at_the_fermi_level_per_eV_per_atom_of_its_element": {"Ca 3d": 0.31, "Mn 3d": 0.21, "Pt 5d": 0.27, "Si 3p": 0.45}}, "ground_state": {"method": "r²SCAN", "program": "our DFT code", "energy_above_hull_meV_per_atom": 1, "magnetic_order": "antiferromagnetic"}, "notes_on_the_results": {"notes": ["Within 1.5 eV of the Fermi level the density of states, per eV and atom and averaged over about 0.1 eV, is highest (0.62) at +1.35 eV. Within 1.5 eV of the Fermi level it is lowest (0.19) at the lower end of that range."]}, "run_times": {"this_property": ["Our DFT code, r²SCAN single point with density of states, 2 runs (20 atoms, 6×6×6 k-mesh, 12×12×12 k-mesh for the density of states, spin-polarised): 3.6 to 4.7 min each on 16 vCPUs (AMD EPYC).", "Of these, the runs added for the analysis of the shells (methods run: r²SCAN) used 58 vCPU-minutes.", "Of these, the runs added for the analysis of the Fermi level (methods run: r²SCAN) used 75 vCPU-minutes.", "A calculation may also rest on runs that weren't added for it."]}}